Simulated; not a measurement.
{"formula": "Tl2RuCl6", "space_group": "I4/mmm", "property": "effective masses", "method": {"name": "r²SCAN+rVV10 without spin–orbit coupling or phonons, as the bare bands' conductivity masses, averaged over each edge's carriers at 300 K", "program": "The DFT code and BoltzTraP2 26.3.1"}, "notes": ["A carrier's mass is the harmonic mean over directions.", "The distance to the next band is the least at one k-point, among the states within 0.1 eV of the edge.", "Spin–orbit coupling on its heavy atoms can change the masses markedly.", "The moments are held in their order, which a real crystal may have lost at 300 K. Another order, even of nearly the same energy, can halve or double a heavy mass.", "The remaining notes are on the crystal's structure and ground state.", "Without a U, the gap in r²SCAN+rVV10 of a compound with moments on an open d shell can be several times too narrow.", "The magnetic orders were compared without spin–orbit coupling, which is strong on Ru, and can change which is lowest.", "r²SCAN+rVV10 can choose the wrong magnetic order, or give one to a crystal that really has none."], "caution": "Some of these results are doubtful; see the notes after them.", "values": {"electron_mass_mₑ": 5.5, "electron_masses_by_direction_mₑ": {"in the ab plane": 5.3, "along c": 6.2}, "electron_density_of_states_mass_mₑ": 7.9, "effective_density_of_conduction_states_at_300_K_per_cm3": 5.6e+20, "distance_to_the_next_conduction_band_of_its_spin_eV": 0.0, "hole_mass_mₑ": 5.5, "hole_masses_by_direction_mₑ": {"in the ab plane": 4.2, "along c": 17}, "hole_density_of_states_mass_mₑ": 6.6, "effective_density_of_valence_states_at_300_K_per_cm3": 4.3e+20, "distance_to_the_next_valence_band_of_its_spin_eV": 0.49}, "structure": {"cell": {"a": 6.977, "c": 9.277}, "sites": [["Tl", "4d", 0, 0.5, 0.25], ["Ru", "2a", 0, 0, 0], ["Cl", "4e", 0, 0, 0.2476], ["Cl", "8h", 0.2378, 0.2378, 0]], "relaxed_in": "r²SCAN+rVV10", "starting_structure": "a calculated one, made by putting other elements into a structure from the Materials Project or the Crystallography Open Database and relaxing it with the learned potential PET-OMat"}, "ground_state": {"method": "r²SCAN+rVV10", "program": "dft", "energy_above_hull_meV_per_atom": 0, "magnetic_order": "antiferromagnetic"}, "notes_on_the_results": {"notes": ["The gap of these bands, 0.30 eV, is well under HSE06's, 1.48, so their edges may be other states than the real ones, or have other shapes.", "The magnetic cell is twice as large as the crystal's primitive cell. That folds the bands, so the next band can be the same one, brought from another wavevector.", "The remaining notes are on the crystal's structure and ground state.", "The crystal's relaxation began in space group Fm-3m with 9 atoms in the primitive cell, and didn't keep that symmetry.", "Against the structure on which the magnetic orders were first compared, the lowest one's relaxation strains the crystal by up to 3.7% and shifts atoms by up to 0.06 Å."], "on_the_method": {"known_error": "We have no test on magnets or on bands as narrow as its electrons' and holes', whose masses depend strongly on the functional, and whose real carriers often hop as small polarons."}}, "run_times": {"this_property": ["r²SCAN+rVV10 single point with band energies, 5 runs (18 atoms, 96 k-points, spin-polarised): from 9 s (bands at 20 k-points) to 76 s (bands at 320 k-points) on 16 vCPUs, summing to 3.5 min.", "BoltzTraP2, band interpolation and Boltzmann transport (18 atoms, 6 bands, 145 irreducible k-points): 3 s on 4 vCPUs (AMD EPYC).", "Together these used 56 vCPU-minutes."]}}